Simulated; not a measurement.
{"formula": "C22H12N4", "space_group": "P-1", "property": "doping limits", "method": {"name": "r²SCAN+rVV10 supercells of the charged native defects, at one k-point, corrected for their size, and set against HSE06's band edges", "program": "VASP 6.6.1, with our DFT code for the band edges and the permittivity, and pydefect 0.10.1 for the correction", "known_error": "Where two crystals' limits differed by 0.75 eV or more, the one with the lower value had reached the higher measured carrier density in 26 of 26 p-type pairs, mostly against three oxides, and 36 of 47 n-type ones, and in wide gaps the limits can be too hopeful by 0.7 eV or more."}, "notes": ["A limit is the Fermi level at which the first of these native defects costs nothing, and says nothing of whether a dopant dissolves or is shallow."], "caution": "Some of these results are doubtful; see the notes after them.", "structure": {"cell": {"a": 7.247, "b": 7.76, "c": 8.064, "alpha": 84.72, "beta": 79.99, "gamma": 61.5}, "sites": [["C", "2i", 0.0041, 0.446, 0.4311], ["C", "2i", 0.0379, 0.715, 0.5348], ["C", "2i", 0.0518, 0.5041, 0.2647], ["C", "2i", 0.085, 0.7674, 0.372], ["C", "2i", 0.0907, 0.6618, 0.2362], ["C", "2i", 0.3049, 0.9452, 0.9512], ["C", "2i", 0.386, 0.8386, 0.7994], ["C", "2i", 0.3908, 0.6535, 0.8077], ["C", "2i", 0.4392, 0.1051, 0.6504], ["C", "2i", 0.4461, 0.9171, 0.6507], ["C", "2i", 0.4893, 0.1855, 0.505], ["H", "2i", 0.0312, 0.7954, 0.6406], ["H", "2i", 0.0577, 0.4215, 0.1607], ["H", "2i", 0.1208, 0.8886, 0.3461], ["H", "2i", 0.1281, 0.7045, 0.1084], ["H", "2i", 0.3935, 0.1835, 0.7671], ["H", "2i", 0.4832, 0.3277, 0.5062], ["N", "2i", 0.2327, 0.0353, 0.0741], ["N", "2i", 0.3911, 0.5035, 0.8181]], "relaxed_in": "r²SCAN+rVV10", "starting_structure": "a measured one from the Crystallography Open Database"}, "values": {"host_band_gap_eV": 1.09, "p_type_limit_above_valence_band_eV": 1.11, "n_type_limit_below_conduction_band_eV": null, "growth_for_these_limits": "the one that needs the least gas"}, "ground_state": {"method": "r²SCAN+rVV10", "program": "our DFT code", "energy_above_hull_meV_per_atom": 319, "magnetic_order": "none"}, "notes_on_the_results": {"notes": ["The limits are from vacancies of C, H and N; the vacancies of whole C₁₀H₈ and C₁₂N₄H₄ groups; interstitial C, H and N; the antisites C on H, C on N, H on C, H on N, N on C and N on H. Of the sites of C and H, only three each were calculated. Net charges are in brackets, with any spin. The elements' usual charges are no guide here, so each is taken with its electrons paired at growing charges of both signs, up to one that is too great for it, and beyond 4 only as far as its ions' full charges lead. Unpaired electrons are tried where one of those states has a level for them. A listed state needn't be the defect's stable one anywhere in the gap, and at a high charge may include carriers that the host traps beside it. A defect that rebuilds its bonds in a way that wasn't calculated may cost less, which would make a limit too hopeful. No group was calculated as an interstitial. The supercell has 114 atoms, and its images lie 10.7 Å apart. There, at one mean-value k-point, away from Γ, VASP relaxed 239 defect structures with PBEsol, and then, with r²SCAN+rVV10, each defect's best at each charge that it held. A relaxation stops, often at its first step in the second functional, once it is predicted to gain under 4 meV more in the first or 8 meV in the second, and that gain is counted. One that runs out of steps may have up to 50 meV left. The size correction (after Kumagai and Oba) uses a static permittivity of 3.1 to 6.1 by axis.", "Aligned by the mean electrostatic potential, HSE06's valence-band top lies 0.27 eV below r²SCAN+rVV10's, and its conduction-band bottom 0.24 eV above r²SCAN+rVV10's, whose gap is 0.57 eV with the supercell's settings. The chemical potentials are bounded by the crystal's competing phases, calculated in our DFT code with r²SCAN+rVV10 at 0 K, and by H₂ and N₂ at 1000 K and 1 bar, with free energies from CODATA and the NIST-JANAF tables. Any lower form of its own formula is ignored. These energies put the crystal 319 meV per atom above its competing phases of other formulas, so it is taken as level with them, which narrows the chemical potentials' range or fixes them. No growth is in equilibrium with so unstable a crystal. Its own atoms' chemical potentials are on average 0.32 eV higher than those that are used, and one element's may be many times that, which could shift a limit either way.", "p-type limit: 1.11 eV, counted from the valence-band top into the gap. With the Fermi level there, N on C (+) costs nothing. This is with chemical potentials, counted from the elements at 0 K, of 0.00 eV for C, −0.32 eV for H and −0.49 eV for N, in equilibrium with elemental C, solid NH₃ from the Materials Project and solid CH₄ from the Materials Project. By these energies the crystal can't form from H₂ and N₂ at 1000 K and 1 bar (−0.71 eV for H and −1.03 eV for N), so the growth that needs the least of those gases is taken, whether or not it is the best. For p-type doping it is usually the worst.", "In that growth, with the Fermi level at the valence-band top, the formation energies, in the order in which the donors would pin it, are −1.11 eV for N on C (+), −0.30 eV for H on N (+, spin 1/2), 0.82 eV for H on N (2+), 0.69 eV for interstitial H (+), 0.95 eV for H on C (+), 1.90 eV for C on N (+), 4.24 eV for N on H (2+), 2.73 eV for the H vacancy (+), 3.17 eV for interstitial N (+), 3.19 eV for N on H (+, spin 1/2) and 4.75 eV for C on H (+). Where a defect costs more at a greater charge, by these energies it never takes that charge with the Fermi level in the gap. For the N vacancy (+) there is only a rough estimate from PBEsol, by which it would pin the Fermi level later. N on C (+) has 1 H at 1.03 Å, where C had 1 H at 1.08 Å, and lies 0.4 Å off the site.", "n-type limit: not settled, since the whole cell rearranged around the C₁₀H₈ vacancy (−), which might pin first. The structures that did settle put it at −1.83 eV or more, counted from the conduction-band bottom into the gap. Only with the Fermi level at that value would interstitial H (−) cost nothing. This is in the same growth.", "In that growth, with the Fermi level at the conduction-band bottom, the formation energies, in the order in which the acceptors would pin it, are 1.83 eV for interstitial H (−), 4.13 eV for interstitial C (2−), 4.46 eV for N on H (2−), 2.85 eV for N on H (−, spin 1/2), 3.07 eV for C on N (−), 3.21 eV for the H vacancy (−), 3.63 eV for the N vacancy (−) and 3.89 eV for interstitial N (−). Where a defect costs more at a greater charge, by these energies it never takes that charge with the Fermi level in the gap. Interstitial H (−) has 1 C at 1.13 Å.", "The C vacancy (2+), the C vacancy (+), the H vacancy (3+), the H vacancy (2+), the N vacancy (3+), the N vacancy (2+), the C₁₀H₈ vacancy (2+), the C₁₀H₈ vacancy (+), the C₁₂N₄H₄ vacancy (2+), interstitial C (2+), interstitial C (+), interstitial H (3+), interstitial H (2+), interstitial N (3+), interstitial N (2+), C on H (3+), C on H (2+), C on N (3+), C on N (2+), H on C (3+), H on C (2+), H on N (4+), H on N (3+), N on C (3+), N on C (2+), N on H (4+) and N on H (3+) are left out, since each doesn't hold that charge here, and takes electrons from the valence band or from distant atoms. The C vacancy (2−), the C vacancy (4−), the C vacancy (−), the C vacancy (3−), the H vacancy (3−), the H vacancy (2−), the N vacancy (3−), the N vacancy (2−), the C₁₀H₈ vacancy (2−), the C₁₂N₄H₄ vacancy (2−), interstitial C (4−), interstitial C (−), interstitial C (3−), interstitial H (3−), interstitial H (2−), interstitial N (3−), interstitial N (2−), C on H (−), C on N (3−), C on N (2−), H on C (−), H on N (2−), H on N (−), N on C (−), N on H (4−) and N on H (3−) are left out, since each doesn't hold that charge here, and gives electrons to the conduction band or to distant atoms. Whether a defect holds a charge was tested only in PBEsol or r²SCAN, so a state that is left out might be held with the Fermi level between r²SCAN's band edge and HSE06's. A hole or an electron in a wide orbital that is made of a band's own states is taken to move with that band's edge from r²SCAN to HSE06. The formation energies above include that change, which is 0.55 eV for interstitial H (+), 0.55 eV for H on N (2+), 0.27 eV for N on H (+, spin 1/2), 0.49 eV for the N vacancy (−), 0.49 eV for interstitial C (2−), 0.49 eV for N on H (2−) and 0.24 eV for N on H (−, spin 1/2).", "The remaining notes are on the crystal's structure and ground state.", "In our tests on crystals of molecules, so narrow a gap in r²SCAN+rVV10 was typically 25 to 40% narrower than HSE06's, which may itself be too narrow."]}, "run_times": {"this_property": ["Our DFT code, r²SCAN single point, 2 runs (38 atoms): 5 s (36 k-points) and 9 s (120 k-points) on 16 vCPUs (AMD EPYC).", "Our DFT code, r²SCAN single point with band energies, 3 runs (38 atoms): from 12 s (48 k-points, bands at 4 k-points) to 20 s (64 k-points, bands at 204 k-points) on 16 vCPUs, summing to 45 s.", "Our DFT code, HSE06 single point with band energies (38 atoms, 48 k-points, bands at 2 k-points): 3.0 min on 32 vCPUs (Intel Xeon).", "Our DFT code, r²SCAN DFPT Γ-point phonons, permittivity and Born charges with their ground state (38 atoms, 120 k-points, further k-points of its own for the field's response): 5.1 min on 16 vCPUs (Intel Xeon).", "pydefect, finite-size charge corrections, 260 runs: 2 to 3 s each on 4 vCPUs, summing to 10 min.", "Its runs, timed or not, include those on the perfect crystal, and any on an element, but not those behind its hull of competing phases."]}}